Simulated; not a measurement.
{"formula": "ZrOs", "space_group": "Pm-3m", "property": "Mössbauer parameters", "of": {"nucleus": "189Os"}, "method": {"name": "r²SCAN", "program": "dft", "known_error": "In our tests its isomer shifts missed 5 measured ones by 0.18 mm/s on average, of a range of 5.3."}, "notes": ["The parameters are for atoms at rest. They are calculated with harder PAW data than usual. Velocities are for the γ ray of 36.2 keV.", "The isomer shift is against a source of ¹⁸⁹Ir, from the density at the nucleus by a straight line that is fitted to the measured shifts of 5 sites. So few sites, none of them in an alloy, make the known error itself unsure, and three of them are complex ions, which we calculated in salts of our own choice.", "The values leave out spin–orbit coupling."], "values": {"sites": {"Os": {"isomer_shift_mm_per_s": -0.95, "quadrupole_coupling_mm_per_s": 0}}}, "structure": {"cell": {"a": 3.273}, "sites": [["Zr", "1a", 0, 0, 0], ["Os", "1b", 0.5, 0.5, 0.5]], "relaxed_in": "r²SCAN", "starting_structure": "a measured one from the Crystallography Open Database"}, "ground_state": {"method": "r²SCAN", "program": "dft", "energy_above_hull_meV_per_atom": 0, "magnetic_order": "none"}, "notes_on_the_results": {"notes": ["By Löwdin's projections, Os's d orbitals hold 7.09 electrons. These counts move charge from anions to cations, so they compare only between sites with like neighbours, and to about 0.03 electron."]}, "run_times": {"this_property": ["r²SCAN single point with electric field gradients, 2 runs (2 atoms, 800 eV cutoff): 9 s (11,664 k-points) and 16 s (27,648 k-points) on 4 vCPUs (AMD EPYC).", "r²SCAN single point (2 atoms, 5,488 k-points): 3 s on 4 vCPUs (AMD EPYC).", "Together these used 1.9 vCPU-minutes."]}}